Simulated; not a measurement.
{"property": "formation energy and charge levels of a defect in a 2D semiconductor or insulator", "host": "monolayer MoS₂ (2H) under 2% biaxial compression", "formula": "MoS2", "defect": "Sb on a site of S", "symbol": "Sb_S", "series": ["Atoms on a site of S, in monolayer MoS₂ under 2% biaxial compression, with what is put in changing", "Sb_S in monolayer MoS₂, with the biaxial strain changing"], "method": "Plane-wave PAW DFT in our DFT code, on a free-standing monolayer that repeats only in its plane, with no symmetry and no vibrations. r²SCAN+rVV10 made 60 rough relaxations in a cell of 48 sites at one k-point, from different sites, remade bonds, random moves and net spins, and from the lowest neutral shapes among 120 relaxations in a learned potential. The search had no starts from the learned potential PET-MAD. In 3,051 other cases its starts gave a neutral form over 0.1 eV (4% of a typical gap) below the other first starts' in 1.0%, and such a form of another defect in 2.4%. That test covered only neutral states. r²SCAN+rVV10 relaxed the lowest few at each charge in the main cell of 108 sites at Γ, and HSE06, which has no dispersion here, relaxed the lowest few of those, and each charge's shape at the next. r²SCAN+rVV10 also tried HSE06's lowest. rev-vdW-DF2 relaxed only r²SCAN+rVV10's lowest, or failing that HSE06's. Each of these three functionals has its own lattice, which is strained and held. Forces were brought under 0.025 eV/Å. The charges from −2 to +2 were tried. The screened hybrid is a single point on HSE06's structure. It is r²SCAN with a share of exact exchange that follows the sheet's calculated screening, from 6% at short range to 100% at long range. Spin–orbit coupling is only in the values that name it, which are single points with any moment along the normal. Each listed charge's lowest state in the main cell was tested by our DFT code's search for lower electronic states. A charged cell is corrected to a lone defect by our own form of the dielectric-slab correction (after Komsa and others, Phys. Rev. X 4, 031044), with r²SCAN+rVV10's static polarisabilities and the far atoms' potentials.", "lab_check_and_known_error": "This kind missed its lab check for levels, sites and ionisation energies, and passed it for the type of doping. The levels were measured by tunnelling in Mo and W dichalcogenides on substrates, while these sheets are free, and are themselves uncertain by 0.1 to 0.35 eV. With spin–orbit shifts added, HSE06's one-electron levels missed 21 measured depths by 0.30 eV on average (14% of the gap, against a mark of 10%), mostly by being shallower, and ordered 87% of clearly different pairs rightly. Its charge transition levels missed 12 by 0.29 eV (15%), the screened hybrid's by 0.27 (14%), and both ordered only 55% rightly. HSE06 had the measured type of doping in 24 of 26 cases, and the site, shape or spin in 10 of 14, some of them measured on thicker crystals, and two hosts' ionisation energies missed by 3% on average. Before doubtful measurements were set aside those were 25 of 29, 10 of 15 and, for three hosts, 6%. No formation energy was checked against a measurement. In r²SCAN+rVV10, and mostly in Mo and W dichalcogenides, a cell about twice as large moved formation energies and levels by 0.02 eV on average (under 1% of the mean energy or gap), though a shallow carrier's can move by 0.2. In that functional VASP repeated 49 formation energies to 0.02 eV on average (0.7% of their mean size), and 99 levels to under 0.01 eV (0.3% of the gap). In 59 cases from across this kind, a search with three times the starts found an HSE06 state that was over 0.1 eV lower (4% of a typical gap) at 10 of 195 charges, by up to 0.85 eV, though at none in a Mo or W dichalcogenide.", "definitions": "A defect counts as named while its guests stay near their sites and no other atom leaves its own by most of a bond. Other defects of the same atoms, such as swaps, weren't searched in full. Charge transition levels are thermodynamic, between the lowest shapes and spins found at each charge, and include the weakly screened energy of charging a sheet in vacuum. Of the band gaps, only the screened hybrid's and G₀W₀'s have that energy too, so a level just beyond another method's edge (a negative depth) can be inside a free sheet's gap. The screened hybrid's depths can be a few tenths of an eV too large, as its gap is mostly wider than G₀W₀'s and lacks spin–orbit coupling. A substrate or a dielectric would narrow the gap, and make donors and acceptors shallower. A carrier spreads over the cell if its mean weight on the outer half of the atoms is over 60% of that on all. A charge that is only such a carrier isn't counted, and a method that doesn't hold a charge has no value for its levels. A defect that is positive at mid-gap acts as a donor, and one that is negative as an acceptor, while a neutral one may still be a deep trap. There two charges are given where a level lies within 0.1 eV, and a neutral defect's spread carrier counts as given up. The screening length is 2π times the in-plane polarisability. One-electron levels are Kohn–Sham eigenvalues above that method's valence band, aligned by the far atoms with no charge correction. They're among the ten bands on either side of the last filled one, less those that spread over the cell. Without spin or spin–orbit coupling each holds two electrons. HSE06's solid reservoirs have r²SCAN+rVV10's cells, which are scaled to its own minimum unless they hold layers, chains or molecules. In a limit that is rich in one of the host's elements, the monolayer sets the other's, and no further compound is considered. A method in which the monolayer is unstable against its elements has no such limits. Heights count from the bent sheet, and nearest atoms are in Å from the defect's middle, with z along the normal. Moments are Hirshfeld's. A small v is a vacancy.", "notes": ["In HSE06 the level to the charge +2 lies well inside the valence band, and isn't listed.", "At the charge -2, r²SCAN+rVV10 didn't hold a further electron at the defect.", "In HSE06 the charge +1 is stable over less than 0.15 eV, which is within the method's error."], "host_values": {"lattice_constants_Å": {"HSE06": [3.087], "r²SCAN+rVV10": [3.109], "rev-vdW-DF2": [3.107]}, "bonds_in_HSE06_Å": {"Mo–S": [2.37]}, "band_gap_eV": {"HSE06": 2.5, "screened hybrid": 3.01, "r²SCAN+rVV10": 2.03, "rev-vdW-DF2": 1.81, "r²SCAN+rVV10 with spin–orbit coupling": 1.92}, "valence_band_from_the_vacuum_eV": {"HSE06": -6.28, "screened hybrid": -6.58, "r²SCAN+rVV10": -6.1, "rev-vdW-DF2": -6.07, "r²SCAN+rVV10 with spin–orbit coupling": -6.03}, "static_screening_length_in_r²SCAN+rVV10_Å": 41.1, "formation_energy_eV_per_formula_unit": {"HSE06": -2.88, "r²SCAN+rVV10": -2.73, "rev-vdW-DF2": -2.64}}, "formation_energy_when_neutral_eV": {"from solid Sb (R-3m) and α-S": {"HSE06": 2.55, "r²SCAN+rVV10": 2.59, "rev-vdW-DF2": 2.46}, "on the two limits": "They are lower bounds, since a guest's own compounds with the host's elements may form first, which can raise them by several eV.", "Mo-rich, with Sb from solid Sb (R-3m)": {"HSE06": 1.11, "r²SCAN+rVV10": 1.22, "rev-vdW-DF2": 1.14}, "S-rich, with Sb from solid Sb (R-3m)": {"HSE06": 2.55, "r²SCAN+rVV10": 2.59, "rev-vdW-DF2": 2.46}}, "charge_with_the_Fermi_level_at_mid_gap": {"HSE06": "-1", "screened hybrid": "-1", "r²SCAN+rVV10": "-1", "rev-vdW-DF2": "0 or -1"}, "charges_stable_within_the_gap": {"HSE06": [1, 0, -1], "screened hybrid": [1, 0, -1]}, "charge_transition_levels": [{"transition": "(+1/0)", "from_the_vacuum_eV": {"HSE06": -6.17, "screened hybrid": -6.15, "r²SCAN+rVV10": -6.17, "rev-vdW-DF2": -6.2, "r²SCAN+rVV10 with spin–orbit coupling": -6.18}, "above_the_valence_band_eV": {"HSE06": 0.12, "screened hybrid": 0.43, "r²SCAN+rVV10": -0.07, "rev-vdW-DF2": -0.13, "r²SCAN+rVV10 with spin–orbit coupling": -0.15}, "below_the_conduction_band_eV": {"HSE06": 2.38, "screened hybrid": 2.59, "r²SCAN+rVV10": 2.1, "rev-vdW-DF2": 1.94, "r²SCAN+rVV10 with spin–orbit coupling": 2.07}}, {"transition": "(0/-1)", "from_the_vacuum_eV": {"HSE06": -5.23, "screened hybrid": -5.21, "r²SCAN+rVV10": -5.24, "rev-vdW-DF2": -5.26, "r²SCAN+rVV10 with spin–orbit coupling": -5.22}, "above_the_valence_band_eV": {"HSE06": 1.06, "screened hybrid": 1.37, "r²SCAN+rVV10": 0.87, "rev-vdW-DF2": 0.81, "r²SCAN+rVV10 with spin–orbit coupling": 0.81}, "below_the_conduction_band_eV": {"HSE06": 1.44, "screened hybrid": 1.64, "r²SCAN+rVV10": 1.16, "rev-vdW-DF2": 1.0, "r²SCAN+rVV10 with spin–orbit coupling": 1.12}}], "agreement_of_the_methods": "HSE06, r²SCAN+rVV10 and rev-vdW-DF2 agree on the sign of the formation energy from the elements, and span 0.13 eV, or 5% of the largest. HSE06, screened hybrid, r²SCAN+rVV10 and rev-vdW-DF2 agree on its charge at mid-gap, though a level lies close to there. From the vacuum, the 4 functionals' (+1/0) levels span 0.05 eV, or 2% of HSE06's gap. From the vacuum, the 4 functionals' (0/-1) levels span 0.05 eV, or 2% of HSE06's gap.", "states": [{"charge": 1, "method": "HSE06", "net_spin_μB": 2, "structure": "One Sb lies 0.61 Å outwards from a site of S, with 3 Mo at 2.83 Å.", "largest_moments_μB": ["Sb 0.45", "Mo 0.28", "Mo 0.28", "Mo 0.28"], "Bader_charges_e": ["Sb +0.43"], "one_electron_levels_in_the_gap_eV": {"HSE06": ["2.25 (×2): up, empty, 48% on Mo, 39% on S, 13% on Sb", "0.74 (×2): down, empty, 48% on Mo, 30% on S, 22% on Sb"], "r²SCAN+rVV10 with spin–orbit coupling": ["0.23: empty", "0.34: empty", "1.73: empty", "1.77: empty"]}, "charge_correction_eV": 0.82, "nearest_atoms": ["Sb 0.00 0.00 2.16", "Mo 0.00 -1.76 -0.05", "Mo 1.53 0.88 -0.05", "Mo -1.53 0.88 -0.05", "S -1.53 2.66 1.55", "S 1.54 -2.65 1.55", "S 3.06 -0.01 1.55", "S 1.53 2.66 1.55", "S -3.06 -0.01 1.55", "S -1.54 -2.65 1.55", "S 0.00 0.00 -1.61"], "next_states_found": [{"higher_by_eV": {"HSE06": 0.09}, "net_spin_μB": 0, "structure": "One Sb lies 0.62 Å outwards from a site of S, with 3 Mo at 2.81 and 2.83 (×2) Å. Its moments are opposed (a broken-symmetry state), so this isn't a true gap between multiplets."}]}, {"charge": 0, "method": "HSE06", "net_spin_μB": 1, "structure": "One Sb lies 0.54 Å outwards from a site of S, with 3 Mo at 2.75 and 2.79 (×2) Å.", "largest_moments_μB": ["Mo 0.27", "Mo 0.22", "Sb 0.21"], "Bader_charges_e": ["Sb +0.29"], "one_electron_levels_in_the_gap_eV": {"HSE06": ["0.12 (×2): up, filled, 56% on Mo, 30% on S, 15% on Sb", "0.23: down, filled, 52% on Mo, 30% on S, 18% on Sb", "0.95: down, empty, 49% on Mo, 30% on S, 22% on Sb"], "r²SCAN+rVV10 with spin–orbit coupling": ["0.02: filled", "0.15 (×2): filled", "0.50: empty"]}, "nearest_atoms": ["Sb 0.00 0.00 2.11", "Mo -0.06 -1.79 -0.02", "Mo -1.59 0.83 -0.01", "Mo 1.54 0.88 0.01", "S 1.50 -2.66 1.57", "S -1.55 2.62 1.58", "S -1.60 -2.69 1.57", "S -3.13 -0.04 1.57", "S 1.54 2.66 1.58", "S -0.02 -0.01 -1.55", "S 3.09 -0.01 1.58"]}, {"charge": -1, "method": "HSE06", "net_spin_μB": 0, "structure": "One Sb lies 0.48 Å outwards from a site of S, with 3 Mo at 2.72 Å.", "Bader_charges_e": ["Sb +0.16"], "one_electron_levels_in_the_gap_eV": {"HSE06": ["0.41 (×2): filled, 52% on Mo, 30% on S, 18% on Sb"], "r²SCAN+rVV10 with spin–orbit coupling": ["0.32 (×2): filled", "0.42 (×2): filled"]}, "charge_correction_eV": 0.78, "nearest_atoms": ["Sb 0.00 0.00 2.07", "Mo 0.00 -1.81 0.03", "Mo -1.57 0.90 0.03", "Mo 1.57 0.90 0.03", "S 0.00 0.00 -1.48", "S 1.56 -2.69 1.59", "S 3.11 0.00 1.59", "S 1.55 2.69 1.59", "S -3.11 0.00 1.59", "S -1.56 -2.69 1.59", "S -1.55 2.69 1.59"]}], "run_times": ["r²SCAN+rVV10 single point in our DFT code (48 atoms): 12 s on 4 vCPUs (AMD EPYC).", "r²SCAN+rVV10 rough relaxations of the search, up to eight in turn, in our DFT code, 15 runs (48 atoms): 27 to 1,526 s each on 4 vCPUs (AMD EPYC 9755).", "relaxations with a learned potential, and not DFT (48 atoms): 4 s on one shared H100.", "r²SCAN+rVV10 single point in our DFT code, 6 runs (108 atoms): 25 to 108 s each on 16 vCPUs (AMD EPYC, AMD EPYC 9755).", "r²SCAN+rVV10 relaxation in our DFT code, 6 runs (108 atoms): 56 to 227 s each on 16 vCPUs (AMD EPYC 9755, Intel Xeon Platinum 8488C).", "HSE06 single point in our DFT code (108 atoms): 11 s on one H200.", "HSE06 relaxation in our DFT code, 6 runs (108 atoms): 15 to 24 s each on one H100.", "HSE06 search for a lower electronic state in our DFT code, 4 runs (108 atoms): 28 to 35 s each on one H100.", "r²SCAN+rVV10 search for a lower electronic state in our DFT code, 5 runs (108 atoms): 241 to 744 s each on 16 vCPUs (AMD EPYC 9755, Intel Xeon 6975P-C).", "screened hybrid single point in our DFT code (108 atoms): 22 s on one H200.", "screened hybrid single point with a search for a lower electronic state in our DFT code, 4 runs (108 atoms): 30 to 88 s each on one H100.", "rev-vdW-DF2 single point in our DFT code (108 atoms): 20 s on 16 vCPUs (AMD EPYC).", "rev-vdW-DF2 relaxation with a search for a lower electronic state in our DFT code, 4 runs (108 atoms): 75 to 230 s each on 16 vCPUs (AMD EPYC 9755, Intel Xeon 6975P-C).", "r²SCAN+rVV10 spin–orbit single point in our DFT code (108 atoms): 13 s on one H200.", "r²SCAN+rVV10 spin–orbit single point with a search for a lower electronic state in our DFT code, 4 runs (108 atoms): 16 to 57 s each on one H100."]}